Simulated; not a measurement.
{"formula": "Sc4Ru7Ge6", "space_group": "Im-3m", "property": "vacancy", "of": {"defect": "Sc vacancy", "ends_as": "Ru on Sc's site, 5.0 Å from a vacancy of Ru", "charge": 0}, "method": {"name": "r²SCAN supercell, relaxed in a fixed cell", "program": "dft", "known_error": "In 25 pure metals the vacancy's energy was 0.3 eV from the measured one on average and up to 1.1 eV off; no alloy or metallic compound was checked, and of magnetic compounds only two oxides, whose O vacancies were 0.3 and 0.9 eV too high."}, "notes": ["It is in a supercell of 68 atoms that repeats every 11.5 Å.", "In the compound the chemical potential of Sc is at most its element's, and wherever it is lower, the vacancy costs less by as much."], "structure": {"cell": {"a": 8.11}, "sites": [["Sc", "8c", 0.25, 0.25, 0.25], ["Ru", "2a", 0, 0, 0], ["Ru", "12d", 0.25, 0, 0.5], ["Ge", "12e", 0.3104, 0, 0]], "relaxed_in": "r²SCAN", "starting_structure": "a calculated one from the Materials Project"}, "values": {"formation_energy_with_its_atom_put_in_its_element_eV": 4.23, "the_same_with_no_atom_moved_eV": 4.86, "element_as": "hcp Sc (space group P6_3/mmc, ferromagnetic in r²SCAN, unlike the real metal; the moments lower that metal by about 40 meV per Sc atom)", "change_of_net_moment_muB": 0.0}, "ground_state": {"method": "r²SCAN", "program": "dft", "energy_above_hull_meV_per_atom": 12, "magnetic_order": "none"}, "notes_on_the_results": {"notes": ["Relaxing moves the nearest atoms: 6 Ru by 0.16 Å inwards; 6 Ge by between 0.05 Å inwards and 0.12 Å outwards. One Ru atom moves into the empty site and leaves its own, so the defect is an antisite, 5.0 Å from a vacancy of Ru. The distances that shorten by 0.4 Å or more, to under 3.6 Å, are 1 Ru–Ru from 4.05 to 2.74 Å, 1 Ru–Ru from 4.53 to 2.77 Å, 1 Ru–Ru from 6.41 to 2.78 Å, 1 Ge–Ru from 6.09 to 2.53 Å, 1 Ge–Ru from 5.19 to 2.55 Å, 1 Ru–Ru from 4.97 to 2.82 Å and 5 more, which may include new bonds.", "A learned potential (PET-OMat) gave DFT its first guess, and found no other low minimum by pushing the atoms around this vacancy. The potential also relaxed nearby atoms of other elements into the empty site. Only its lowest result was a further starting structure for DFT, with one Ru moved in from 5.0 Å away, though the nearest Ru lies at 2.9 Å. That led to the lowest form, in which that Ru ends 0.7 Å from the site. A form with the site still empty could persist behind a barrier, which wasn't calculated. Such a search can miss a still lower form. Also relaxed: the same site from its first guess, 0.35 eV higher (its largest move is Ru's 0.11 Å)."]}, "run_times": {"this_property": ["The learned potential PET-OMat, relaxations of a supercell with a vacancy (67 atoms, 1 defect position): 34 s on 16 vCPUs (Intel Xeon).", "r²SCAN relaxation in a fixed cell, 2 runs (67 atoms, 16 k-points): 53 s (6 steps) and 96 s (spin-polarised, 4 steps) on 16 vCPUs.", "r²SCAN single point, 6 runs (67 atoms, spin-polarised): from 21 s (16 k-points) to 5.9 min (5×5×5 k-mesh) on 16 vCPUs, summing to 15 min.", "r²SCAN single point, 2 runs (17 atoms): 9 s (4×4×4 k-mesh) and 47 s (500 k-points) on 4 vCPUs (Intel Xeon).", "r²SCAN relaxation in a fixed cell, 2 runs (16 k-points): 1.8 min (67 atoms, 5 steps) and 9.3 min (68 atoms, 4 steps) on 16 vCPUs (Intel Xeon).", "r²SCAN single point, 3 runs (67 atoms): from 3.2 min (16 k-points, spin-polarised) to 20 min (5×5×5 k-mesh) on 16 vCPUs (Intel Xeon), summing to 31 min.", "r²SCAN single point (67 atoms, 16 k-points): 1.9 min on 4 vCPUs (Intel Xeon).", "Together these used 16 vCPU-hours.", "Its runs, timed or not, include those on the perfect crystal, but not any shared ones behind its element's energy.", "Besides those, the learned potential PET-OMat, relaxations with an atom of another element moved into the empty site: 12 min on 16 vCPUs (AMD EPYC), for 64 vacancies at once."]}}